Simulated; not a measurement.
{"formula": "CaBiO3", "space_group": "R3", "property": "Bader charges", "method": {"name": "r²SCAN, with Bader's analysis of the density", "program": "our DFT code", "known_error": "In our tests on over 100 crystals, our DFT code's and VASP's mean charges of an element differed by 0.01 e in the median, and by about 0.3 e at most, in perchlorates, where our DFT code's match a calculation with all the electrons."}, "notes": ["Sites are numbered by element in the order of the structure's list, and are given only where an element's atoms differ by 0.05 e or more.", "A Bader charge is not an oxidation state: in a salt it's usually smaller, and in an alloy it also counts how the atoms share the space.", "Our own script averages the atoms' charges, and gives any maximum of the density on a bond between two like atoms of a non-metal or metalloid to those atoms.", "The values leave out spin–orbit coupling.", "The remaining notes are on the crystal's structure and ground state.", "The gap in r²SCAN is typically 20 to 30% too narrow, by our tests."], "caution": "The crystal's structure or ground state is in some doubt; see the notes after the results.", "values": {"mean_charges_e": {"Ca": 1.6, "Bi": 2.24, "O": -1.28}, "charges_of_unlike_sites_e": {"Bi1": 2.55, "Bi2": 1.92}, "mean_basin_volumes_Å3": {"Ca": 12.2, "Bi": 15.9, "O": 15.4}}, "structure": {"cell": {"a": 5.853, "c": 15.031}, "sites": [["Ca", "3a", 0, 0, 0], ["Ca", "3a", 0, 0, 0.2766], ["Bi", "3a", 0, 0, 0.4905], ["Bi", "3a", 0, 0, 0.78], ["O", "9b", 0.0572, 0.7138, 0.5566], ["O", "9b", 0.0695, 0.3779, 0.0656]], "relaxed_in": "r²SCAN", "starting_structure": "a calculated one from the Open Quantum Materials Database"}, "ground_state": {"method": "r²SCAN", "program": "our DFT code", "energy_above_hull_meV_per_atom": 12, "magnetic_order": "none"}, "notes_on_the_results": {"notes": ["The remaining notes are on the crystal's structure and ground state.", "Another structure of this formula, one from OQMD in space group R3 too but with its atoms arranged differently, lies 12 meV per atom below the crystal."]}, "run_times": {"this_property": ["Our DFT code, r²SCAN single point with Bader charges (10 atoms, 320 k-points): 18 s on 4 vCPUs (AMD EPYC)."]}}